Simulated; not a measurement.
{"formula": "CuAl3Se5", "space_group": "P1", "property": "large polarons", "method": {"name": "r²SCAN, by Fröhlich's model and Feynman's solution of it, from the band masses, the Born charges and the vibrations at Γ", "program": "dft", "known_error": "In our tests on six simple semiconductors and halides, the electrons' coupling lay within 20% of the value that follows from measurements in five (listed by Devreese, arXiv:cond-mat/0004497) and was half of it in CuCl (whose measured phonon we took from memory), and holes, edges of d or f bands and compounds of Pb, Bi or Po weren't tested."}, "notes": ["Spin–orbit coupling is left out. Where an edge is made of the levels of Se, other than s levels, it can change that carrier's mass severalfold, and the other values change with the mass.", "Masses are in electron masses, at the polar phonons' energy from each band edge, and α is the Fröhlich coupling. The model leaves out short-range forces, which can trap a carrier whatever its α.", "Here k is in the reciprocal vectors of the cell that is given.", "The remaining notes are on the crystal's structure and ground state.", "r²SCAN puts Cu's and Ag's filled d levels too high, so such a compound's gap is typically 0.6 to 1.1 eV too narrow, and can close."], "values": {"electron_frohlich_coupling": 0.371, "electron_polaron_binding_meV": 15, "electron_polaron_mass_m_e": 0.22, "hole_frohlich_coupling": 1.1, "hole_polaron_binding_meV": 46, "hole_polaron_mass_m_e": 2.0, "mean_longitudinal_polar_phonon_meV": 41}, "structure": {"cell": {"a": 5.534, "b": 6.728, "c": 6.799, "alpha": 79.7, "beta": 65.99, "gamma": 65.78}, "sites": [["Cu", "1a", 0, 0, 0], ["Al", "1a", 0.2342, 0.2025, 0.4084], ["Al", "1a", 0.6225, 0.5901, 0.1995], ["Al", "1a", 0.7956, 0.8021, 0.6193], ["Se", "1a", 0.1613, 0.9018, 0.3084], ["Se", "1a", 0.3631, 0.1087, 0.713], ["Se", "1a", 0.5522, 0.3072, 0.0952], ["Se", "1a", 0.7592, 0.4923, 0.5127], ["Se", "1a", 0.97, 0.6861, 0.9027]], "relaxed_in": "r²SCAN", "starting_structure": "a guess, made by putting other elements into another crystal's structure, and relaxing or resizing it with learned potentials"}, "ground_state": {"method": "r²SCAN", "program": "dft", "energy_above_hull_meV_per_atom": 2, "magnetic_order": "none"}, "notes_on_the_results": {"notes": ["ε∞ is 6.11 and ε₀ is 8.39, and 1/ε∞ − 1/ε₀, as a mean over directions, is 0.0445. The longitudinal polar modes that screen most lie between 23 and 52 meV.", "Electrons, at Γ: the conductivity mass is 0.21, and α uses ⟨√m⟩² = 0.20. Summed over the polar modes, α is 0.37, and with a mean phonon of 41 meV the length √(ħ/2mω) is 21.5 Å. The polaron is bound by 15.3 meV, and its mass is 0.22. Another valley at the zone-boundary point k = (0, 0.5, 0.5), 0.14 eV further from the gap, is left out.", "Holes, at Γ: the conductivity mass is 1.4, and α uses ⟨√m⟩² = 1.8. Summed over the polar modes, α is 1.10, and with a mean phonon of 41 meV the length √(ħ/2mω) is 7.1 Å. The polaron is bound by 45.9 meV, and its mass is 2.0. With the band's anisotropy, the coupling adds to the polaron's mass, to first order, as α = 1.68 would in a round band. By direction and band, the masses run from about 0.34 to 13 or more, so one mass stands for them only roughly.", "Each band within 0.12 eV of an edge is calculated out to 0.4 Å⁻¹ from it, and interpolated smoothly between the calculated directions. The conductivity mass is from the carriers' mean squared speed in those bands, by Boltzmann's weights. Their kT is set to two fifths of the phonons' energy, so that a parabolic band's current would be carried at that energy.", "For the coupling and the range of masses, a band is taken as a parabola in each direction, which understates α and the polaron's mass where it flattens further out. Where it doesn't reach the phonons' energy, the parabola is fitted where it comes nearest to that, and is rough. In the coupling, a split-off band counts by its Boltzmann factor at 300 K, or is left out if it's over 0.04 eV away and flat in some direction. A polaron's mass is the conductivity mass times the factor that Feynman's whole solution gives for the ellipsoid that best fits its band."]}, "run_times": {"this_property": ["r²SCAN DFPT Γ-point phonons, permittivity and Born charges with their ground state (9 atoms, 80 k-points, further k-points of its own for the field's response): 90 s on 16 vCPUs (Intel Xeon).", "r²SCAN single point with band energies (9 atoms, 48 k-points, bands at 189 k-points): 14 s on 16 vCPUs (Intel Xeon).", "r²SCAN single point with band energies, 6 runs (9 atoms, 48 k-points): from 12 s (bands at 21 k-points) to 19 s (bands at 15 k-points) on 4 vCPUs, summing to 1.7 min.", "Together these used 34 vCPU-minutes."]}}